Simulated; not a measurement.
{"material": "amorphous Ca₇₀Mg₃₀", "nominal_atomic_percent": {"Ca": 70.0, "Mg": 30.0}, "how_its_cells_were_made": "The learned potential PET-MAD-S 1.6 cooled 6 melts of about 100 atoms (starting temperature 1300 to 1400 K) at 14 to 16 K/ps, with its pressure corrected to DFT's, to 45% of their starting temperature, and then to 300 K in a few ps. VASP, in r²SCAN at one k-point, without spin, then relaxed each glass's atoms and volume at 0 K. So fast a quench leaves more disorder than a real glass has, and the composition may really crystallise or unmix.", "cell": "Number 1 of 6. One cell's values scatter about the glass's.", "atoms_in_the_cell": {"Ca": 70, "Mg": 30}, "structure": {"method": "A learned potential's quench, relaxed in r²SCAN by VASP.", "cubic_cell_side_angstrom": 15.465, "positions_angstrom": {"Ca": [[4.4, 1.54, 12.96], [4.36, 9.86, 6.19], [7.2, 4.22, 13.61], [11.08, 9.7, 14.39], [6.23, 14.22, 10.69], [10.63, 9.46, 2.66], [1.41, 5.03, 12.67], [5.41, 1.43, 4.97], [10.15, 6.59, 6.02], [14.61, 3.14, 2.97], [13.53, 0.44, 15.39], [10.66, 5.49, 13.28], [7.47, 3.99, 7.6], [10.89, 13.27, 0.54], [8.09, 11.66, 12.97], [15.15, 14.74, 8.99], [1.68, 14.37, 14.02], [12.62, 14.02, 6.11], [10.03, 3.12, 0.62], [8.19, 7.61, 15.03], [11.51, 1.99, 12.49], [8.46, 3.46, 3.95], [11.65, 0.46, 9.16], [14.45, 12.01, 15.15], [1.46, 8.98, 13.81], [11.73, 7.66, 10.94], [1.56, 5.63, 9.15], [3.71, 4.07, 6.84], [9.49, 12.64, 8.37], [2.33, 9.12, 9.59], [13.57, 7.2, 4.02], [2.41, 11.65, 1.01], [12.09, 3.22, 6.03], [1.73, 2.48, 0.28], [5.58, 13.64, 14.89], [11.59, 0.71, 3.24], [13.67, 11.65, 3.36], [6.44, 10.41, 9.42], [8.04, 9.79, 5.87], [6.26, 13.55, 6.66], [1.76, 7.27, 5.62], [10.88, 4.39, 9.37], [7.79, 15.15, 2.43], [8.19, 1.92, 10.62], [3.68, 15.24, 1.97], [6.21, 6.54, 5.08], [13.68, 4.08, 14.88], [5.4, 9.78, 15.08], [3.82, 8.35, 2.59], [14.6, 2.95, 8.8], [15.3, 1.54, 12.14], [11.87, 10.13, 6.45], [5.27, 7.73, 11.8], [0.55, 6.39, 1.17], [2.31, 0.82, 7.29], [0.39, 11.95, 11.11], [5.87, 2.54, 1.06], [13.77, 6.72, 7.84], [5.03, 4.37, 10.43], [3.34, 4.54, 3.16], [5.6, 11.92, 3.21], [8.44, 0.33, 14.08], [9.01, 0.63, 6.51], [12.76, 13.69, 12.32], [0.02, 10.56, 6.81], [9.63, 12.69, 4.29], [3.02, 12.69, 8.23], [3.88, 11.67, 12.15], [0.12, 14.7, 2.73], [4.11, 5.89, 14.99]], "Mg": [[6.46, 5.79, 1.78], [8.17, 11.38, 1.03], [13.69, 10.03, 12.51], [7.56, 7.3, 8.39], [0.6, 9.31, 2.91], [13.8, 9.02, 0.91], [2.06, 11.52, 4.32], [0.41, 4.12, 5.91], [2.01, 1.7, 4.16], [13.62, 9.78, 9.45], [11.84, 6.67, 0.82], [13.69, 4.88, 11.43], [7.18, 8.85, 2.64], [9.66, 14.24, 11.35], [8.65, 8.59, 11.73], [14.72, 1.1, 5.74], [13.77, 7.24, 13.81], [3.38, 14.08, 4.99], [4.63, 7.06, 8.2], [9.28, 6.43, 2.6], [9.81, 9.18, 8.82], [0.51, 13.73, 5.86], [10.93, 11.01, 11.11], [15.12, 7.69, 11.05], [2.32, 2.47, 10.13], [5.29, 1.31, 8.64], [8.21, 5.74, 10.84], [12.76, 12.51, 9.1], [11.62, 4.6, 3.08], [2.71, 14.93, 10.73]]}}, "density": {"method": "The volume that VASP's r²SCAN gave after the learned potential's quench.", "known_error": "Against 31 measured amorphous metals it was 3% high on average, and its root-mean-square error in a change was 9%.", "g_per_cm3": 1.59}, "resistivity": {"method": "Calculated by the Kubo–Greenwood formula, in r²SCAN without spin, by our plane-wave PAW DFT code, at 500 eV on a shifted 3×3×3 mesh. The formula's delta function is broadened to a half-width of 0.1 eV at 1/e of its height. The conductivity is averaged over the axes. The structure is VASP's relaxed one, with no thermal motion, so the temperature enters only by the Fermi function. Spin–orbit coupling, localisation beyond the cell, and a real sample's impurities, voids and surfaces are left out.", "known_error": "It narrowly missed our bar on 93 measured amorphous metals with under 40% of Mn, Fe and Co. It was about 10% low on average, and the root-mean-square error of the logarithm was 26% (32% among films), against 53% for one constant. By a split made afterwards, the 71 that are based on transition metals give 21% against 28%, with 83% of clearly different pairs in the right order, where our bar is 85%. All ten that measure over 300 µΩ cm came out at 0.4 to 0.7 of that. Only one of the 93 held nitrogen, and none was a boride or phosphide of an early transition metal.", "cautions": ["Some of these results are doubtful; see the notes after them."], "at_300_k_microohm_cm": 61.7, "at_other_broadenings_microohm_cm": {"0.05 eV": 62.1, "0.2 eV": 75.1, "0.4 eV": 123.0}, "notes_on_the_results": {"cautions": ["In this cell, the program found no broadening at which the conductivity is level at 300 K.", "Halving or doubling the broadening changes it by over a fifth, so it isn't converged.", "Among the 16 checked alloys that were calculated at under 100 µΩ cm, one constant did nearly as well as this method (27% against 24%), and so good a conductor can need a larger cell."]}}, "density_of_states": {"method": "Our sums over the same levels, in r²SCAN without spin, by our plane-wave PAW DFT code, each broadened by exp(−x²/s²) with s = 0.15 eV, and counting both spins.", "known_error": "It wasn't checked against measurements. A measured Sommerfeld coefficient is larger than the bare one, by the electrons' coupling to vibrations and spins.", "at_the_fermi_level_per_ev_and_atom": 0.95}, "run_times": ["r²SCAN ground state and Kubo–Greenwood sums in our DFT code (100 atoms): 575 s on 16 vCPUs (AMD EPYC)."]}